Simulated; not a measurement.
{"step": "CH2NH* → CH2* + NH*", "face": "ε-TaN(10-11)", "about": "Part of a network of reactions for the thermal atomic layer deposition of TaN on itself. The slab was cut from the crystal at rev-vdW-DF2's lattice (a = 5.210, c = 2.913 Å), and is 9.2 Å thick, with its lowest 58% of atoms held and N outermost. In rev-vdW-DF2 it had the lowest surface energy of 12 endings with the film's own formula, of 4 low-index faces that aren't polar, each in its smallest cell. In rev-vdW-DF2's tests of this slab with Cl, CO and an adatom, a finer k-mesh than the energies' moved an energy of adsorption by up to 0.02 eV (0.7%), a wider cell (where the site was the same) by 0.006 eV (0.3%), and more held layers by 0.03 eV (1.1%), where the percentages are of those energies' mean size. Vibrations are taken on a rigid slab, so by the reduced mass the stretch of a bond to one of its N, other than H's, can be a quarter or more too low. The film is taken to be this form of the crystal, though it may grow in another, or be amorphous.", "method": "Plane-wave PAW DFT in our DFT code. rev-vdW-DF2 made the structures and vibrations, from starts that learned potentials proposed, and r²SCAN+rVV10, optB88-vdW and RPBE are single points on those structures. optB88-vdW is close kin to rev-vdW-DF2, so their agreement shows little, and RPBE has no dispersion, so it binds large fragments too weakly. A star marks what is adsorbed. Each fragment is alone in its cell on a clean face, where a film that grows is crowded and rough. Energies are electronic, with no zero-point energy unless they say so. The slab is Ta48N48, with its lowest 56 atoms held, in a cell of 1.12 nm² by 25 Å, with a dipole correction. Its k-mesh is 2×2 shifted for structures and 3×3 shifted for energies, which are extrapolated from a Gaussian smearing of 0.2 eV. Each energy had a search for lower electronic states. rev-vdW-DF2's also tested for a magnet, and the other methods have spin only where it found one. Wavenumbers are with the slab held still, so by the reduced mass the stretch of a bond to one of its atoms is too low, by up to about half where that atom is much the lighter. Reactants and products are each at their lowest found, and apart, from runs that aren't among those timed here. Free molecules and solids were relaxed in rev-vdW-DF2 too, in cells and meshes of their own, and each method has one cutoff for them and the slab. Atoms count as bonded within 1.22 times the sum of their covalent radii plus 0.1 Å, and hollows of different stacking aren't told apart.", "search": "The learned potential PET-MAD began 18 scans and 40 guesses with the bonds half made, and refined the lowest, which it also tried at 24 other places. Another learned potential climbed from 32 copies of the lowest tops. DFT tried 4 of the lowest paths, and a lower one may exist. Moves between sites and conformers are taken to be faster than the step. One calculator jumped between all these structures, which is the likely cause of any warning on its trajectory's energy.", "known_errors": ["Against 15 barriers of small molecules on Ru, Rh, Ir and NiAl, derived from measurements (three are those of functionals that match molecular beams, one of them RPBE), the mean absolute error was 0.41 eV (46% of the mean size) in rev-vdW-DF2, 0.50 (55%) in r²SCAN+rVV10, 0.35 (39%) in optB88-vdW and 0.16 (18%) in RPBE. On average rev-vdW-DF2 put the 7 from the gas 0.56 eV (77%) too low, the 5 splittings on the surface 0.29 eV (31%) too low and the 3 recombinations 0.28 eV (22%) too high. In rev-vdW-DF2, 29 differences between them of over 0.2 eV (0.87 on average) were 58% off, and 86% had the right sign. So rev-vdW-DF2 missed our pass mark (0.2 eV and 25%, with differences under 50% off and 85% right in sign). RPBE met it. Trends between faces are barely tested. No measured case had a halogen, a precursor or a large ligand, or was on Mo or a silicide.", "A random 162 steps were searched again on PET-MAD alone, about three times as hard and from another seed. In rev-vdW-DF2 its top was over 0.1 eV lower (about 14% of a typical barrier) in 24, and that much higher in 11. Only 10 of the lower ones were converged saddles that lead to the products, and those were at most 0.5 eV lower.", "As a test of the program alone, VASP made r²SCAN+rVV10 single points on the same structures for 1099 steps of smaller fragments without spin. Its barriers differed from our DFT code's by a mean 0.004 eV (0.6% of their mean size), and by at most 0.03."], "outcome": "The top is a saddle that was converged on DFT's forces, with a negative curvature along its mode. DFT relaxations from its two sides gave the structures before and after it. Those could stop at 0.05 eV/Å, so either may be a shelf and no true minimum.", "top_above_the_reactants_eV": {"rev-vdW-DF2": 1.38, "r²SCAN+rVV10": 1.47, "optB88-vdW": 1.33, "RPBE": 1.42, "range": "0.14 eV, 10% of their mean size (0.14 eV without RPBE)"}, "top_above_the_free_molecule_eV": {"rev-vdW-DF2": -1.95, "r²SCAN+rVV10": -2.19, "optB88-vdW": -1.99, "RPBE": -1.02, "range": "1.17 eV, 65% of their mean size (0.24 eV without RPBE)", "signs": "agree"}, "reaction_energy_eV": {"rev-vdW-DF2": -0.68, "r²SCAN+rVV10": -0.71, "optB88-vdW": -0.76, "RPBE": -0.76, "range": "0.08 eV, 11% of their mean size (0.08 eV without RPBE)", "signs": "agree"}, "rates": {"about": "By transition-state theory, at kT/h over the highest in free energy of the top and the two sides, with no tunnelling, diffusion or count of equivalent paths. Where two fragments meet, a constant is per site, and is to be multiplied by both coverages. The adsorbate's atoms vibrate harmonically on a rigid slab, with imaginary modes and those under 50 cm⁻¹ raised to that, which understates the entropy of what is loosely bound.", "°C": [200, 300, 400], "forward": {"rev-vdW-DF2_zero_point_change_to_the_top_eV": -0.12, "rev-vdW-DF2_prefactor_over_the_top_at_300_°C_per_s": "1.2e+13", "log10_rate_constant_per_s": {"rev-vdW-DF2": [-0.5, 1.9, 3.7], "r²SCAN+rVV10": [-1.5, 1.1, 3.0], "optB88-vdW": [0.1, 2.4, 4.1], "RPBE": [-0.9, 1.6, 3.4], "range": [1.6, 1.3, 1.1], "range_without_RPBE": [1.6, 1.3, 1.1]}}, "backward": {"rev-vdW-DF2_zero_point_change_to_the_top_eV": 0.02, "rev-vdW-DF2_prefactor_over_the_top_at_300_°C_per_s": "3.5e+12", "log10_rate_constant_per_s": {"rev-vdW-DF2": [-9.7, -5.8, -3.1], "r²SCAN+rVV10": [-11.0, -6.9, -4.0], "optB88-vdW": [-9.9, -6.0, -3.2], "RPBE": [-10.9, -6.8, -3.9], "range": [1.3, 1.1, 0.9], "range_without_RPBE": [1.3, 1.1, 0.9]}}, "from_the_gas": {"about": "Of an ideal gas that is trapped at every collision, and then either leaves or takes this step, on 15 sites a nm².", "collisions_per_site_and_s_at_10_Pa": [15000.0, 14000.0, 13000.0], "log10_chance_per_collision": {"rev-vdW-DF2": [0.0, 0.0, 0.0], "r²SCAN+rVV10": [0.0, 0.0, 0.0], "optB88-vdW": [0.0, 0.0, 0.0], "RPBE": [0.0, 0.0, 0.0], "range": [0.0, 0.0, 0.0], "range_without_RPBE": [0.0, 0.0, 0.0]}}}, "in_rev-vdW-DF2": {"apart": {"CH2NH*": "C to 2 Ta; N to 2 Ta", "CH2*": "C to 3 Ta; H to 1 Ta", "NH*": "N to 3 Ta"}, "along_the_path": {"before": {"eV_against_the_top_on_the_structures_mesh": -1.28, "parting_C1–N4_Å": 1.47, "bonded": "C to 2 Ta; N to 2 Ta"}, "top": {"eV_against_the_top_on_the_structures_mesh": 0.0, "parting_C1–N4_Å": 2.16, "bonded": "C to 2 Ta; N to 2 Ta"}, "after": {"eV_against_the_top_on_the_structures_mesh": -0.41, "parting_C1–N4_Å": 2.71, "bonded": "C to 2 Ta; N to 3 Ta"}}, "at_the_top": {"bonds_to_the_slab_Å": {"C1–Ta(s)": [2.25, 2.41], "N4–Ta(s)": [2.01, 2.06]}, "own_bonds_Å": {"C1–H2": 1.1, "C1–H3": 1.11, "N4–H5": 1.02}, "bader_charge_e": -1.3, "bader_charges_e": {"C1": -0.54, "H2": 0.03, "H3": 0.03, "N4": -1.18, "H5": 0.38}, "work_function_eV": {"clean": 4.28, "with_it": 4.09}, "d_band_centre_of_the_bonded_atoms_when_clean_eV": 0.94, "largest_move_of_a_slab_atom_Å": 0.16, "wavenumbers_cm-1": "427i 212 274 436 476 496 588 646 700 786 851 1306 2879 2983 3411", "structure_Å": "C1 0.00 0.00 0.99; H2 0.39 -0.81 1.63; H3 -0.46 0.77 1.64; N4 2.10 -0.02 0.49; H5 2.63 0.03 1.36; Ta(s) -0.99 -0.99 -0.78; Ta(s) 1.19 1.51 -0.47; Ta(s) 2.54 -1.09 -1.21"}}, "notes": ["No barrier was sought between the gas and its adsorbed state."], "run_times": ["a search for a fragment's poses with the learned potential PET-MAD (101 atoms): 188 s on 16 vCPUs (AMD EPYC).", "a search for a step's saddles with the learned potential PET-MAD (101 atoms): 733 s on 16 vCPUs (AMD EPYC).", "rev-vdW-DF2 search for a saddle and its ends in our DFT code, with the learned potential PET-MAD choosing the steps, 2 runs (101 atoms): 716 to 3,202 s each on 16 vCPUs (AMD EPYC, Intel Xeon).", "rev-vdW-DF2 relaxation of a slab in our DFT code (96 atoms): 72 s on 16 vCPUs (AMD EPYC).", "rev-vdW-DF2 single point on a slab in our DFT code, with a search for lower electronic states, 3 runs (96 to 101 atoms): 51 to 1,028 s each on 16 vCPUs (AMD EPYC, Intel Xeon).", "r²SCAN+rVV10 single point on a slab in our DFT code, with a search for lower electronic states, 2 runs (96 to 101 atoms): 514 to 927 s each on 16 vCPUs (Intel Xeon).", "optB88-vdW single point on a slab in our DFT code, with a search for lower electronic states, 2 runs (96 to 101 atoms): 78 to 142 s each on 16 vCPUs (AMD EPYC, Intel Xeon).", "RPBE single point on a slab in our DFT code, with a search for lower electronic states, 2 runs (96 to 101 atoms): 153 to 283 s each on 16 vCPUs (Intel Xeon).", "searches for saddles and their ends with a learned potential, and not DFT (101 atoms): 12 s on one shared H100.", "rev-vdW-DF2 force constants of an adsorbate by finite differences in our DFT code (101 atoms): 2,445 s on 16 vCPUs (Intel Xeon)."]}